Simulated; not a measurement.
{"formula": "BaV(AsO4)2", "space_group": "C2/m", "property": "band gap", "method": {"name": "HSE06, without phonons or spin–orbit coupling", "program": "dft", "known_error": "In our tests on seven magnetic oxides of Ti or V, HSE06's gap was 0.9 to 2.2 eV wider than the measured one."}, "notes": ["Whether the gap is direct is judged in the zone of the magnetic cell, which is twice as large as the crystal's primitive cell and folds its bands.", "Excitations within a partly filled d shell can absorb light far below this gap.", "The remaining notes are on the crystal's structure and ground state.", "r²SCAN+U can choose the wrong magnetic order, or give one to a crystal that really has none.", "A U can give moments to a compound with one d electron that really has none, as it does the metal SrVO₃, and VO₂, whose ions really pair."], "values": {"band_gap_eV": 3.05, "gap_type": "indirect", "least_direct_gap_eV": 3.15, "sizes_of_the_largest_moments_within_atomic_spheres_μB": {"V": 0.79}}, "structure": {"cell": {"a": 8.203, "b": 5.435, "c": 7.796, "beta": 95.17}, "sites": [["Ba", "2a", 0, 0, 0], ["V", "2c", 0, 0, 0.5], ["As", "4i", 0.3732, 0, 0.7], ["O", "4i", 0.2274, 0, 0.5316], ["O", "4i", 0.3124, 0, 0.8973], ["O", "8j", 0.0087, 0.2455, 0.3178]], "relaxed_in": "r²SCAN+U (U = 1 eV on V)", "starting_structure": "a calculated one from the Alexandria database"}, "ground_state": {"method": "r²SCAN+U", "program": "dft", "energy_above_hull_meV_per_atom": 0, "band_gap_eV": 1.43, "magnetic_order": "antiferromagnetic"}, "run_times": {"this_property": ["HSE06 single point with band energies (24 atoms, 30 k-points, bands at 6 k-points, spin-polarised): 74 s on 16 vCPUs (AMD EPYC)."]}}